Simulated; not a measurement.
{"formula": "Cs2Hg2F7", "space_group": "P-1", "property": "refractive index and optical absorption", "method": {"name": "r²SCAN by independent particles, moved to HSE06's gap, without excitons, local fields, phonons or spin–orbit coupling", "program": "dft", "known_error": "We have no test on magnets, and in our tests on 54 other crystals with direct gaps over 1.2 eV, it missed the refractive index measured below the gap by 3% on average."}, "notes": ["The onsets share the error of HSE06's gap. We have no test on such magnets, and in our tests on 44 magnetic insulators of 3d metals HSE06 missed the measured gap by 0.7 eV on average.", "Coordinates of k are in the reciprocal axes of the conventional cell.", "The remaining notes are on the crystal's structure and ground state.", "r²SCAN can choose the wrong magnetic order, or give one to a crystal that really has none."], "caution": "Some of these results are doubtful; see the notes after them.", "structure": {"cell": {"a": 4.818, "b": 6.972, "c": 7.374, "alpha": 109.05, "beta": 103.32, "gamma": 90.75}, "sites": [["Cs", "2i", 0.3431, 0.6116, 0.7905], ["Hg", "2i", 0.1776, 0.9775, 0.305], ["F", "1a", 0, 0, 0], ["F", "2i", 0.151, 0.6673, 0.1838], ["F", "2i", 0.2166, 0.2909, 0.4041], ["F", "2i", 0.2998, 0.9929, 0.6307]], "relaxed_in": "r²SCAN", "starting_structure": "a calculated one from the Alexandria database"}, "values": {"refractive_index_at_long_wavelengths": 2.3, "electronic_permittivity": 5.9, "refractive_index_at_589_nm": 1.38, "refractive_index_at_589_nm_by_polarisation": {"at 19° from c": 0.65, "at 6° from a": 1.54, "nearly perpendicular to the ac plane": 1.94}, "birefringence_at_long_wavelengths": 1.705, "birefringence_at_589_nm": 1.298, "abbe_number": null, "onset_of_direct_absorption_at_1_per_μm_eV": 0.79, "onset_above_band_gap_eV": 0.08, "onset_of_direct_absorption_at_10_per_μm_eV": 0.87, "direct_absorption_at_589_nm_per_μm": 14, "efficiency_of_an_ideal_solar_cell_0.5_μm_thick_by_direct_absorption_percent": 21.7}, "ground_state": {"method": "r²SCAN", "program": "dft", "energy_above_hull_meV_per_atom": 22, "magnetic_order": "ferromagnetic", "kind_of_order_is_decided_in_this_method": false}, "notes_on_the_results": {"notes": ["Every transition is moved up by 0.42 eV, which makes the least direct gap 0.79 eV, as in HSE06. The band gap in HSE06 is 0.71 eV, and without phonons nothing is absorbed between the two.", "The transition across r²SCAN's least direct gap, at a point near k = (0.43, −0.47, 0.34), is weak: its Kane energy 2|p|²/m is 0.11 eV, as a mean over polarisations. The first transition at that point whose mean Kane energy is 1 eV or more lies 2.78 eV higher. But absorption is strong just above that gap, so the transition across the least direct gap doesn't describe the edge.", "The polarisations' onsets lie close together: their spread, from where one reaches 1 per μm to where all do, is 0.08 eV.", "Up to 8 eV, the mean ε₂, smoothed by 0.1 eV, has 6 peaks, of which the lowest in energy and the most prominent are 9.9 at 1.0 eV, 1.7 at 2.0 eV, 2.7 at 3.6 eV and 0.86 at 5.9 eV.", "Light of 589 nm lies above the direct gap, so the index there is the real part of a complex one, which we haven't tested and which can change fast with the wavelength. The mean index doesn't rise from 656 nm to 486, where it is 1.78 and 1.31, so it has no Abbe number.", "The mean indices, the absorption, its onsets and the efficiency are from n and k averaged over the three principal polarisations, whose permittivities are the eigenvalues of the complex tensor. The electronic permittivity is the mean of those eigenvalues in the static limit, and so needn't be the mean index squared. At 589 nm the three polarisations have indices of 0.65, 1.54 and 1.94, and coefficients 4πk/λ of 41, 1.4 and 0.21 per μm. Where the polarisations differ much, a real film or powder can be far from their mean, depending on its grains' size and orientation. Strong transitions at lower photon energies push at least one polarisation's ε₁ near or below zero there. Local fields and those transitions' lifetimes would move and weaken that resonance, so the values at this wavelength are only rough.", "Sunlight (AM1.5G) offers 60.3 mA/cm² above the band gap of 0.71 eV, of which a film 500 nm thick on a mirror, with no reflection at its front, absorbs 55.0 by direct transitions. With only the radiative loss of a perfect absorber with that gap, a film's efficiency would be 21.7%. That is as uncertain as the absorption near the edge.", "At photon energies where a polarisation has a negative ε₁ and an ε₂ under 0.05, it reflects light and hardly absorbs it, so its k counts as zero in the absorption, the onsets and the efficiency.", "The shift exceeds the gap that it corrects, so the strength of the absorption near the edge is uncertain. Where that absorption is strong, the index is uncertain too, even at long wavelengths. In a magnet one shift for all transitions is crude, and those within an ion's own shell, which colour many such crystals, are missing. If p, d or f levels of Hg form a band edge, spin–orbit coupling mixes them, which can brighten a weak or forbidden transition, though not one that parity forbids.", "The remaining notes are on the crystal's structure and ground state.", "Started from a learned potential's guess instead, DFT relaxes the crystal into another form, with space group C2/m and 20.00 Å³ per atom, which is 5 meV per atom lower.", "The magnetic order is undecided, since the lowest states are too close to rank with confidence.", "In r²SCAN, a gap as narrow as this crystal's is often half the real one, or less."]}, "run_times": {"this_property": ["HSE06 single point with band energies, 2 runs (11 atoms, 45 k-points, spin-polarised): 38 s (bands at 14 k-points) and 41 s (bands at 9 k-points) on 16 vCPUs (AMD EPYC).", "r²SCAN single point with independent-particle optics (11 atoms, 200 k-points, 100-point k-mesh for the optics, 98 bands, k·p interpolation between the k-points, spin-polarised): 51 s on 16 vCPUs (AMD EPYC).", "r²SCAN single point with independent-particle optics (11 atoms, 200 k-points, 1 k-point for the optics, 14 empty bands, spin-polarised): 46 s on 16 vCPUs (AMD EPYC).", "Together these used 47 vCPU-minutes."]}}